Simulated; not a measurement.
{"series": "MoCl5* + SiI3* → MoCl4* + SiClI3*, on the clean faces of conductors", "what_changes": "the face", "about": "These values are gathered from the members' own records, and the series may have further members that aren't given here. A pair of members is compared in the methods that have both. The methods disagree on it if two put it in opposite orders, each by more than any stated margin, and it's otherwise too close to tell if one is within that margin. Signs are counted likewise. A percentage is null where the mean size is within the margin. Agreement between methods doesn't show that they're right.", "quantities": [{"quantity": "the reaction's energy, in eV"}, {"quantity": "the barrier, as the rise from the reactants to the highest of them, the top and the products, in eV", "methods_and_checks": ["Plane-wave PAW DFT. rev-vdW-DF2 made the structures and vibrations, from starts that learned potentials proposed, and r²SCAN+rVV10, optB88-vdW and RPBE are single points on those structures. optB88-vdW is close kin to rev-vdW-DF2, so their agreement shows little, and RPBE has no dispersion, so it binds large fragments too weakly. A star marks what is adsorbed. Each fragment is alone in its cell on a clean face, where a film that grows is crowded and rough. Energies are electronic, with no zero-point energy unless they say so. Against 15 barriers of small molecules on Ru, Rh, Ir and NiAl, derived from measurements (three are those of functionals that match molecular beams, one of them RPBE), the mean absolute error was 0.41 eV (46% of the mean size) in rev-vdW-DF2, 0.50 (55%) in r²SCAN+rVV10, 0.35 (39%) in optB88-vdW and 0.16 (18%) in RPBE. On average rev-vdW-DF2 put the 7 from the gas 0.56 eV (77%) too low, the 5 splittings on the surface 0.29 eV (31%) too low and the 3 recombinations 0.28 eV (22%) too high. In rev-vdW-DF2, 29 differences between them of over 0.2 eV (0.87 on average) were 58% off, and 86% had the right sign. So rev-vdW-DF2 missed our pass mark (0.2 eV and 25%, with differences under 50% off and 85% right in sign). RPBE met it. Trends between faces are barely tested. No measured case had a halogen, a precursor or a large ligand, or was on Mo or a silicide. In all 26 whole reactions that were checked against tabulated enthalpies (of metal halides, carbonyls and RuO₄), all four methods put the way from the gaseous precursor to the film too far uphill, by a mean 1.6 to 1.9 eV a molecule (47% to 57% of the mean size). Their spread doesn't show this error, and how it's shared among the steps is unknown."], "members": [{"member": "Mo₃Si(110)", "rev-vdW-DF2": 0.77, "r²SCAN+rVV10": 0.96, "optB88-vdW": 0.73, "RPBE": 1.05}, {"member": "Mo₅Si₃(110)", "note": "Further bonds part past its top. MoCl4* is 0.79 eV higher in rev-vdW-DF2 in the lowest pose found with no bond past the usual limit. On a rigid slab the saddle has no imaginary mode, so its lowest one is left out of the rates.", "rev-vdW-DF2": 0.96, "r²SCAN+rVV10": 0.83, "optB88-vdW": 0.91, "RPBE": 0.72}, {"member": "hexagonal MoSi₂(10-11)", "note": "On the lowest proposed path DFT couldn't converge this step's saddle, so the barrier is only an estimate, which may be too high or too low. SiClI3* is taken as it lands from the gas, with no full bond from its Si to the slab. A form with one may be much lower, and may be the one in which it lands on another face. MoCl5* moves an atom of the slab by 0.99 Å, so it doesn't simply lie on the face as that was cut. SiI3* moves an atom of the slab by 0.9 Å, so it doesn't simply lie on the face as that was cut. MoCl4* moves an atom of the slab by 0.96 Å, so it doesn't simply lie on the face as that was cut. The top moves an atom of the slab by 1.31 Å, so it doesn't simply lie on the face as that was cut. ", "rev-vdW-DF2": 1.75, "r²SCAN+rVV10": 2.06, "optB88-vdW": 1.52, "RPBE": 1.21}, {"member": "tetragonal MoSi₂(110)", "rev-vdW-DF2": 1.07, "r²SCAN+rVV10": 1.1, "optB88-vdW": 0.96, "RPBE": 1.06}, {"member": "tetragonal MoSi₂(112)", "note": "On the lowest proposed path DFT couldn't converge this step's saddle, so the barrier is only an estimate, which may be too high or too low. Further bonds part past its top. SiClI3* is taken as it lands from the gas, with no full bond from its Si to the slab. A form with one may be much lower, and may be the one in which it lands on another face. ", "rev-vdW-DF2": 1.15, "r²SCAN+rVV10": 1.3, "optB88-vdW": 1.2, "RPBE": 1.8}]}]}